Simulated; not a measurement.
{"material": "amorphous SiO₂/largely crystalline HfO₂ with an oxide layer of 50% In and 50% Nb", "family": "dipole layers between amorphous silica and largely crystalline hafnia", "design": {"dopant": "Nb", "codopant": "In", "share": 50}, "added_cations_1e14_per_cm2": {"In": 3.63, "Nb": 3.63}, "method": "Learned potentials made this structure. NEP89 quenched the two films, and PET-MAD relaxed them, and then, with every mass set to 25 u, melted the middle of the stack at 5000 K, held it at 3200 K for 4.5 ps, cooled it to 1400 K in 9 ps and then to 100 K, and relaxed it. r²SCAN at 500 eV (PAW, Γ point, dipole correction) then relaxed it for up to 12 steps, towards 0.12 eV/Å. Atoms tagged 0 stayed where the potentials put them, and those tagged 2 moved as one body. The undoped stacks' and crystalline oxides' values were calculated beforehand in the DFT code, with the same PAW files. A threshold shift is the vacuum step of a blank, which is the same stack with a layer of HfO₂, less this stack's.", "check_against_measurements": "This method missed its check: for six elements, differences between mean shifts were 0.32 V off, where 0.25 was allowed and predicting no change gives 0.44. That supports a large change's direction, and not its size. The other quantities are unchecked. No measured shift was compared for In. No measured shift was compared for Nb.", "limits": "There is no silicon channel, gate metal or fixed charge, and the layer was put at the interface by hand. The potentials have no explicit long-range electrostatics. PET-MAD's energies favour large dipoles more than r²SCAN's do, so it probably exaggerates differences between layers. The slab's free faces can set its gap. The melt's height is fixed by an assumed volume for each oxide, which the added thickness mostly repeats.", "note": "This is one small glass. Its step scatters from glass to glass by 0.6 to 1.2 V, depending on the layer, so only the mean of many is a prediction. A state's shares are as the DFT code divides it among the atoms, and another division would give other shares.", "zero_of_the_shifts": "The blank only adds HfO₂ to HfO₂, which should shift nothing, yet its vacuum step lies 0.26 ± 0.05 V from that of the stack with no layer, for an unknown cause. So the zero of these shifts is unsure by about that much, and those from the blank were mostly more negative than the measured ones. This layer's mean shift is negative from the blank and positive from the stack with no layer, so the calculation doesn't show which way it moves a threshold.", "threshold_shift_of_all_cells_V": {"mean": -0.036, "standard_error": 0.068, "cells": 126, "mean_from_the_stack_with_no_layer": 0.229}, "r2SCAN": {"vacuum_step_hafnia_less_silica_eV": -1.383, "slab_gap_eV": 2.92, "highest_filled_state_shares": {"Si": 0.05, "O": 0.95, "Hf": 0.0, "In": 0.0, "Nb": 0.0}, "lowest_empty_state_shares": {"Si": 0.02, "O": 0.43, "Hf": 0.01, "In": 0.41, "Nb": 0.13}, "threshold_shift_V": -0.021, "largest_force_left_eV_per_angstrom": 0.705, "dopants": {"In": {"effective_coordination_number": 4.67, "oxygen_bond_angstrom": 2.124, "share_of_its_oxygens_on_Si": 0.38, "share_of_its_oxygens_on_Hf": 0.25}, "Nb": {"effective_coordination_number": 4.54, "oxygen_bond_angstrom": 1.908, "share_of_its_oxygens_on_Si": 0.17, "share_of_its_oxygens_on_Hf": 0.44}}, "Si_O_Si_bridges": 45, "oxygens_on_one_Si": 7, "O_O_bonds": 0}, "structure_from_the_learned_potentials": {"cell_angstrom": [10.5, 10.5, 29.0], "elements": "Si O Si O O Si Si O Si O O O O Si O Si O O O O Si O Si O O Si Si Si O O O O Si O O Si O O O Si O O O Si O Si O O O O O O O Si Si O O O O O O O Si Si Si O Si O O Si O O O Hf O O O Hf Hf O Hf O O O O O O O O O O Hf O O O Hf O O O Hf O O O O O Hf O O O Hf O Hf O Hf Hf O Hf O O O O O Hf Hf O Hf Hf O O O Hf O Hf Hf O O Hf O O O Hf O Hf Hf O In O Nb O O O O O O O O O O Nb O Nb In In Nb O O O In", "tags": "000011000110111111111010000111101010110101001101010011001110000000001100122111212212122122211111112122112221221221221211122211112212211221222111111111111111111111111111", "positions_angstrom": [[4.75, 7.036, 8.57], [2.42, 5.132, 5.824], [0.911, 1.338, 6.089], [9.968, 1.146, 5.32], [8.17, 0.251, 11.949], [7.4, 5.698, 9.303], [4.015, 5.354, 6.202], [6.361, 6.863, 8.78], [9.177, 10.267, 5.753], [10.4, 8.205, 9.929], [5.494, 1.072, 11.816], [8.077, 5.046, 7.922], [1.196, 3.734, 12.438], [4.136, 0.978, 10.934], [6.942, 4.156, 12.91], [0.357, 8.439, 11.504], [2.73, 4.372, 10.385], [10.038, 7.656, 12.561], [4.441, 1.196, 9.356], [2.229, 8.787, 9.089], [1.509, 4.646, 9.33], [4.184, 5.686, 7.81], [3.038, 8.574, 10.469], [8.884, 2.545, 8.034], [4.571, 6.675, 5.413], [6.017, 2.934, 6.176], [1.333, 4.062, 6.417], [6.703, 0.083, 11.295], [1.971, 8.024, 11.568], [6.697, 4.669, 10.433], [3.526, 9.985, 11.085], [9.097, 10.41, 7.393], [10.301, 3.675, 11.609], [2.568, 8.235, 5.433], [3.076, 2.026, 11.628], [8.727, 3.839, 7.061], [0.24, 10.068, 11.831], [6.891, 0.634, 9.733], [7.56, 3.459, 5.972], [7.625, 5.276, 11.757], [10.188, 4.301, 6.424], [3.028, 4.616, 16.086], [1.618, 2.688, 5.583], [0.97, 7.788, 8.785], [1.322, 6.212, 8.98], [9.625, 0.65, 11.377], [4.386, 8.223, 7.509], [9.848, 2.16, 11.878], [6.209, 0.022, 7.428], [9.729, 0.705, 9.781], [0.701, 8.116, 7.251], [10.209, 9.089, 5.232], [0.174, 4.014, 10.051], [2.694, 3.613, 11.817], [6.171, 10.5, 5.798], [0.667, 1.459, 7.688], [8.378, 6.248, 10.463], [3.523, 4.328, 12.996], [4.158, 7.455, 10.048], [5.818, 1.536, 5.337], [7.659, 10.104, 5.223], [1.819, 3.884, 7.939], [4.148, 8.184, 5.887], [5.887, 1.155, 8.538], [1.2, 8.951, 5.947], [4.926, 4.071, 5.784], [9.696, 1.158, 8.279], [5.078, 9.391, 5.297], [9.246, 4.726, 12.223], [7.202, 4.064, 14.49], [1.77, 10.483, 5.958], [5.759, 2.565, 7.747], [4.449, 7.752, 19.894], [4.512, 2.522, 23.353], [0.512, 9.526, 21.765], [9.418, 2.672, 18.047], [6.935, 0.874, 20.007], [5.742, 9.557, 19.654], [7.178, 7.772, 22.25], [1.894, 9.53, 18.294], [4.515, 6.021, 23.352], [3.369, 0.773, 23.775], [3.446, 7.978, 16.4], [5.811, 7.771, 23.722], [4.336, 6.036, 17.958], [0.514, 6.024, 21.764], [5.763, 9.525, 21.766], [6.926, 6.115, 18.012], [0.559, 4.272, 23.719], [8.288, 2.522, 21.961], [8.291, 6.023, 21.959], [2.945, 4.318, 18.214], [6.952, 7.716, 20.096], [4.476, 9.472, 18.096], [6.944, 4.315, 20.043], [5.564, 6.029, 19.649], [3.201, 0.362, 16.408], [1.62, 0.792, 20.101], [8.619, 4.272, 23.772], [0.368, 5.999, 19.66], [5.76, 2.524, 21.766], [3.371, 7.773, 23.774], [4.384, 6.651, 14.226], [1.674, 7.743, 20.114], [0.509, 2.521, 21.762], [9.764, 2.521, 23.349], [3.368, 4.273, 23.777], [9.461, 5.984, 18.114], [5.81, 4.271, 23.722], [9.767, 9.521, 23.353], [9.96, 8.881, 17.739], [9.763, 6.021, 23.35], [0.562, 0.773, 23.722], [8.311, 4.322, 18.465], [1.927, 4.273, 22.249], [3.041, 9.523, 21.962], [2.966, 0.799, 18.36], [5.763, 6.022, 21.765], [4.354, 2.639, 17.724], [9.641, 7.782, 19.986], [1.663, 4.26, 20.02], [8.621, 0.774, 23.777], [4.514, 9.523, 23.351], [7.177, 0.772, 22.251], [9.222, 8.102, 15.193], [0.387, 9.476, 19.644], [8.324, 7.699, 18.503], [1.8, 2.516, 18.157], [3.038, 2.523, 21.964], [3.041, 6.021, 21.963], [5.556, 2.57, 19.586], [5.811, 0.774, 23.724], [1.927, 0.772, 22.247], [3.031, 7.768, 18.434], [6.902, 2.662, 17.992], [8.289, 9.523, 21.969], [1.929, 7.772, 22.248], [1.798, 6.065, 18.196], [8.62, 7.77, 23.776], [0.561, 7.774, 23.721], [7.176, 4.272, 22.248], [9.649, 4.265, 19.962], [8.128, 0.961, 18.124], [0.321, 2.509, 19.597], [5.878, 0.55, 16.407], [2.674, 0.632, 14.41], [1.217, 6.019, 14.292], [10.004, 9.543, 15.911], [0.883, 10.313, 14.882], [8.447, 4.922, 15.085], [6.213, 9.086, 11.64], [4.427, 0.865, 19.76], [4.376, 4.268, 19.741], [8.805, 0.374, 16.291], [9.66, 0.621, 19.433], [5.876, 4.439, 15.509], [7.304, 9.488, 18.284], [4.19, 9.709, 14.218], [5.424, 2.296, 15.941], [6.13, 8.201, 15.502], [2.915, 5.449, 14.43], [5.488, 6.319, 16.203], [9.498, 6.312, 13.927], [4.634, 9.404, 16.018], [4.12, 2.124, 14.68], [7.397, 6.554, 12.859], [7.08, 2.481, 14.977], [5.924, 7.926, 13.264]]}, "structure_after_r2SCAN": {"cell_angstrom": [10.5, 10.5, 29.0], "elements": "Si O Si O O Si Si O Si O O O O Si O Si O O O O Si O Si O O Si Si Si O O O O Si O O Si O O O Si O O O Si O Si O O O O O O O Si Si O O O O O O O Si Si Si O Si O O Si O O O Hf O O O Hf Hf O Hf O O O O O O O O O O Hf O O O Hf O O O Hf O O O O O Hf O O O Hf O Hf O Hf Hf O Hf O O O O O Hf Hf O Hf Hf O O O Hf O Hf Hf O O Hf O O O Hf O Hf Hf O In O Nb O O O O O O O O O O Nb O Nb In In Nb O O O In", "tags": "000011000110111111111010000111101010110101001101010011001110000000001100122111212212122122211111112122112221221221221211122211112212211221222111111111111111111111111111", "positions_angstrom": [[4.75, 7.036, 8.57], [2.42, 5.132, 5.824], [0.911, 1.338, 6.089], [9.968, 1.146, 5.32], [8.258, 0.252, 11.895], [7.441, 5.735, 9.266], [4.015, 5.354, 6.202], [6.361, 6.863, 8.78], [9.177, 10.267, 5.753], [10.484, 8.193, 10.075], [5.599, 0.934, 11.678], [8.077, 5.046, 7.922], [1.453, 3.612, 12.388], [4.229, 0.885, 10.839], [7.604, 3.919, 12.594], [0.475, 8.576, 11.618], [2.842, 4.391, 10.275], [10.35, 8.055, 13.044], [4.441, 1.032, 9.262], [2.239, 8.775, 9.107], [1.57, 4.656, 9.303], [4.184, 5.686, 7.81], [3.061, 8.542, 10.471], [8.884, 2.545, 8.034], [4.571, 6.675, 5.413], [6.017, 2.934, 6.176], [1.333, 4.062, 6.417], [6.87, 0.075, 11.093], [2.037, 8.035, 11.625], [6.792, 4.776, 10.443], [3.558, 9.943, 11.123], [9.097, 10.41, 7.393], [10.543, 3.686, 11.608], [2.568, 8.235, 5.433], [3.201, 1.968, 11.457], [8.727, 3.839, 7.061], [0.362, 10.21, 11.809], [7.028, 0.832, 9.639], [7.56, 3.459, 5.972], [7.943, 5.279, 11.634], [10.188, 4.301, 6.424], [3.616, 4.366, 15.56], [1.618, 2.688, 5.583], [0.97, 7.788, 8.785], [1.325, 6.22, 8.98], [9.701, 0.755, 11.381], [4.386, 8.223, 7.509], [9.856, 2.264, 11.912], [6.209, 0.022, 7.428], [9.791, 0.756, 9.79], [0.701, 8.116, 7.251], [10.209, 9.089, 5.232], [0.302, 3.934, 10.027], [2.901, 3.562, 11.663], [6.171, 10.5, 5.798], [0.667, 1.459, 7.688], [8.572, 6.247, 10.316], [3.868, 4.299, 12.681], [4.169, 7.42, 10.065], [5.818, 1.536, 5.337], [7.659, 10.104, 5.223], [1.819, 3.884, 7.939], [4.148, 8.184, 5.887], [5.887, 1.155, 8.538], [1.2, 8.951, 5.947], [4.926, 4.071, 5.784], [9.696, 1.158, 8.279], [5.078, 9.391, 5.297], [9.718, 4.983, 12.117], [7.788, 3.632, 14.158], [1.77, 10.483, 5.958], [5.759, 2.565, 7.747], [5.326, 7.514, 19.252], [5.407, 2.318, 22.619], [1.406, 9.322, 21.031], [10.278, 2.415, 17.236], [7.832, 0.643, 19.286], [6.665, 9.303, 18.943], [8.073, 7.568, 21.516], [2.77, 9.34, 17.663], [5.409, 5.817, 22.618], [4.264, 0.569, 23.041], [4.029, 7.836, 15.792], [6.706, 7.567, 22.989], [5.157, 5.848, 17.268], [1.409, 5.82, 21.03], [6.657, 9.321, 21.032], [7.757, 5.866, 17.22], [1.454, 4.068, 22.986], [9.183, 2.318, 21.227], [9.185, 5.819, 21.226], [3.77, 4.111, 17.648], [7.849, 7.486, 19.309], [5.294, 9.194, 17.471], [7.84, 4.114, 19.284], [6.469, 5.831, 18.923], [4.08, 0.311, 15.772], [2.467, 0.609, 19.413], [9.513, 4.069, 23.038], [1.157, 5.794, 18.937], [6.654, 2.32, 21.032], [4.265, 7.569, 23.04], [4.934, 6.443, 13.782], [2.512, 7.546, 19.429], [1.404, 2.317, 21.028], [10.658, 2.317, 22.615], [4.262, 4.069, 23.043], [10.334, 5.708, 17.343], [6.704, 4.068, 22.988], [10.661, 9.318, 22.619], [10.844, 8.87, 16.884], [10.658, 5.817, 22.616], [1.457, 0.57, 22.988], [9.156, 4.071, 17.604], [2.822, 4.069, 21.515], [3.935, 9.32, 21.228], [3.8, 0.61, 17.774], [6.657, 5.818, 21.031], [5.14, 2.409, 17.123], [10.517, 7.595, 19.061], [2.523, 4.055, 19.351], [9.515, 0.57, 23.043], [5.409, 9.319, 22.617], [8.072, 0.569, 21.517], [9.464, 7.506, 15.39], [1.209, 9.277, 18.9], [9.202, 7.469, 17.498], [2.626, 2.315, 17.497], [3.932, 2.32, 21.23], [3.936, 5.818, 21.229], [6.452, 2.357, 18.895], [6.705, 0.57, 22.99], [2.821, 0.568, 21.514], [3.86, 7.545, 17.83], [7.753, 2.39, 17.31], [9.184, 9.319, 21.235], [2.823, 7.569, 21.514], [2.624, 5.857, 17.556], [9.514, 7.566, 23.042], [1.456, 7.57, 22.987], [8.071, 4.069, 21.514], [10.501, 4.022, 19.16], [8.982, 0.736, 17.367], [1.129, 2.29, 18.866], [6.602, 0.235, 15.798], [3.327, 0.317, 13.809], [1.614, 5.971, 14.085], [10.531, 9.169, 15.044], [1.621, 9.85, 14.344], [8.982, 4.464, 14.925], [6.497, 9.015, 11.093], [5.323, 0.64, 19.082], [5.27, 4.066, 19.076], [9.517, 0.104, 15.423], [10.506, 0.437, 18.722], [6.409, 4.014, 15.033], [8.177, 9.288, 17.543], [4.879, 9.393, 13.622], [5.881, 1.901, 15.316], [6.776, 7.966, 14.974], [3.366, 5.433, 14.123], [6.355, 5.998, 15.508], [9.97, 6.109, 13.904], [5.36, 9.142, 15.477], [4.672, 1.919, 13.942], [7.682, 6.434, 12.801], [7.633, 2.053, 14.433], [6.192, 7.859, 12.734]]}, "run_times": ["melt and quench of 2 cells with the learned potential PET-MAD, 64 runs (168 atoms): 4,223 to 6,777 s each on 4 vCPUs (AMD EPYC).", "r²SCAN relaxation, 127 runs (168 atoms): 143 to 1,041 s each on 16 vCPUs (AMD EPYC, Intel Xeon).", "HSE06 single point, 4 runs (168 atoms): 606 to 761 s each on 16 vCPUs (AMD EPYC, Intel Xeon)."]}